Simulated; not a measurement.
{"formula": "Ca2MgWO6", "space_group": "P2_1/c", "property": "point defect", "of": {"defect": "Nb on W's site"}, "method": {"name": "HSE06 supercell at one k-point, with the atoms held where r²SCAN left them after a search in PBEsol, and corrected for its size", "program": "VASP 6.6.1, with our DFT code for the band gap and the permittivities, and pydefect 0.10.1 for the correction", "known_error": "Only two deep acceptors' levels were checked, which were 0.06 and 0.13 eV deeper than measured."}, "notes": ["Charges from +1 to −1 were calculated, in a supercell of 80 atoms whose images lie 10.8 Å apart. There, at one mean-value k-point, away from Γ, VASP relaxed eleven defect structures with PBEsol, and then, with r²SCAN, the best at each charge that the defect held. A relaxation stops, often at its first step in the second functional, once it is predicted to gain under 4 meV more in the first or 8 meV in the second, and that gain is counted. One that runs out of steps may have up to 50 meV left. The size correction (after Kumagai and Oba) uses a static permittivity of 18 to 21 by axis.", "Where Nb has a partly filled d or f shell, its levels are less sure, since its structures and spins come from semilocal functionals, and a hybrid too can misplace such a shell.", "This Nb has no valence electron left to give once the defect's charge is −1, so at +1 the further holes are on the host's atoms. Only the nearest neighbours are listed, so longer bonds may be left out.", "In such a compound of W, HSE06's gap may be too wide as well as too narrow, and the levels' depths err with it.", "The remaining notes are on the crystal's structure and ground state.", "In a wide-gap oxide of Ti, V, Nb, Ta, Mo or W, the gap in r²SCAN is typically 0 to 15% below the measured edge of absorption, by our tests."], "caution": "Some of these results are doubtful; see the notes after them.", "structure": {"cell": {"a": 5.402, "b": 5.556, "c": 9.396, "beta": 124.95}, "sites": [["Ca", "4e", 0.2362, 0.0509, 0.7478], ["Mg", "2a", 0, 0, 0], ["W", "2d", 0.5, 0, 0.5], ["O", "4e", 0.17, 0.1953, 0.4563], ["O", "4e", 0.2589, 0.7162, 0.4509], ["O", "4e", 0.3483, 0.0276, 0.2595]], "relaxed_in": "r²SCAN", "starting_structure": "a measured one from the Crystallography Open Database"}, "values": {"host_band_gap_eV": 4.85, "stable_charges": [1, -1], "transition_levels": [{"charges": "+1/-1", "above_valence_band_eV": 1.11, "below_conduction_band_eV": 3.74}]}, "ground_state": {"method": "r²SCAN", "program": "our DFT code", "energy_above_hull_meV_per_atom": 0, "magnetic_order": "none"}, "notes_on_the_results": {"notes": ["VASP then ran HSE06 on three of the defect's structures and on the perfect cell, with the atoms held. Those are the states that were stable in r²SCAN or might become so, with any other spin that lay lowest in PBEsol but that neither of the two could hold, and the hybrid hasn't tested any other charge. The valence-band top is the perfect cell's highest level, moved by r²SCAN's step from its k-point to the true top, and the gap of 4.8 eV is HSE06's by our DFT code. These values leave out spin–orbit coupling, which narrows the ground state's gap by 0.08 eV.", "As the Fermi level rises through the gap, the defect's charge goes from +1 to −1. (+1/−1) lies 1.11 eV above the valence-band top and 3.74 eV below the conduction-band bottom. It takes more than one electron at once (negative U), and there the charge 0 lies 0.12 eV higher.", "Counting from the valence-band top, the study from r²SCAN's energies, in the same gap, has (+1/0) at 0.84 eV; (0/−1) at 1.12 eV.", "At a charge of −1, it has 6 O at 2.00 Å, where W had 6 O at 1.92 Å. At a charge of +1, it has 6 O at 1.89 to 2.16 Å, where W had 6 O at 1.92 Å, and one O atom has moved 0.9 Å off its site, and two O have formed a bond of 1.52 Å.", "At a charge of 0, HSE06 leaves a force of 0.7 eV/Å, net of any in the perfect cell, on an atom of a localised state that misses being stable by 0.12 eV, so that state might gain up to some tenths of an eV by relaxing."]}, "run_times": {"this_property": ["Our DFT code, r²SCAN single point (20 atoms, 36 k-points): 10 s on 4 vCPUs (AMD EPYC).", "Our DFT code, HSE06 single point with band energies (20 atoms, 24 k-points, bands at 4 k-points): 66 s on 16 vCPUs (AMD EPYC).", "Our DFT code, r²SCAN single point with band energies (20 atoms, 90 k-points, bands at 4 k-points): 12 s on 4 vCPUs (AMD EPYC).", "Our DFT code, r²SCAN DFPT Γ-point phonons, permittivity and Born charges with their ground state (20 atoms, 36 k-points, further k-points of its own for the field's response): 56 s on 16 vCPUs (AMD EPYC).", "pydefect, finite-size charge corrections, 12 runs: 2 to 4 s each on 4 vCPUs, summing to 29 s.", "Its runs, timed or not, include those on the perfect crystal, and the semilocal search for the defect's structures."]}}